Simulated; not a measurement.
{"formula": "Sr2CrTaO6", "space_group": "Fm-3m", "property": "surface energy and band edges", "of": {"face": "(1 1 0)", "termination": "half a plane of O, with Sr2CrTaO2 at 1.40 Å beneath it as cut"}, "method": {"name": "r²SCAN+U (U = 1 eV on Cr) on a slab, with HSE06 for the band edges that are marked so", "program": "dft", "known_error": "Magnets with a gap are untested, and on ten faces of other crystals ionisation energies were on average 0.8 eV too low in r²SCAN and 0.4 eV off in HSE06, and up to 1.7 and 1.1 too low. No slab in those tests had a U."}, "notes": ["The slab was started in the crystal's magnetic order, and no other was tried at the face.", "The band edges are the crystal's own, and leave out the face's states in the gap.", "The moments are sizes, for each element's outermost atoms, however deep those lie. Each is within a sphere whose radius is about 0.4 of its atom's shortest bond, so a change in that bond at the face changes the value by that alone.", "The cut leaves half of one plane on each side, and a face that ends in a whole plane can have very different values.", "The cut breaks 27.2 Sr–O (2.79 Å), 4.5 Cr–O (1.97 Å) and 4.5 Ta–O (1.97 Å) bonds per nm², for the two new faces together.", "With a U, the d or f electrons at a face may have several states, and no other was sought.", "The slab is bare and stoichiometric. A learned potential (PET-OMat) chose its cut and starting positions, from which r²SCAN+U relaxed it, with its middle held. A reconstruction may have been missed.", "The values leave out spin–orbit coupling.", "The remaining notes are on the crystal's structure and ground state.", "In our tests on oxides, the gap in r²SCAN with a U missed measured ones by 0.5 eV on average, and was about as often too wide as too narrow.", "r²SCAN+U can choose the wrong magnetic order, or give one to a crystal that really has none."], "values": {"surface_energy_J_per_m2": 1.63, "ionisation_energy_eV": 5.78, "electron_affinity_eV": 3.19, "ionisation_energy_hse06_eV": 6.69, "electron_affinity_hse06_eV": 2.89, "gap_at_face_eV": 2.04, "filled_surface_states_above_valence_top_eV": 0.55, "tensile_surface_stress_averaged_over_directions_N_per_m": 0.7, "outer_atoms_move_out_from_slab_middle_A": {"O": -0.34}, "moment_within_spheres_of_topmost_atoms_μB": {"Cr": 2.19}, "their_moment_within_spheres_in_the_crystal_μB": {"Cr": 2.37}}, "structure": {"cell": {"a": 7.895}, "sites": [["Sr", "8c", 0.25, 0.25, 0.25], ["Cr", "4a", 0, 0, 0], ["Ta", "4b", 0.5, 0.5, 0.5], ["O", "24e", 0.25, 0, 0]], "relaxed_in": "r²SCAN+U (U = 1 eV on Cr)", "starting_structure": "a calculated one from the Materials Project", "slab": {"atoms": 60, "thickness_A": 16.7, "surface_cell": {"a": 5.58, "b": 7.9, "gamma": 90.0}}}, "ground_state": {"method": "r²SCAN+U", "program": "dft", "energy_above_hull_meV_per_atom": 0, "magnetic_order": "antiferromagnetic"}, "run_times": {"this_property": ["The learned potential PET-OMat, first guess at the structure, which DFT may not use (20 atoms): 12 s on 4 vCPUs (AMD EPYC).", "The learned potential PET-OMat, screening and relaxations of candidate slabs, 4 runs: from 1.9 min (at most 96 atoms, 1 face) to 9.5 min (at most 200 atoms, 2 faces) on 16 vCPUs (AMD EPYC), summing to 19 min.", "r²SCAN+U single point, 8 runs (spin-polarised, cell with vacuum): from 25 s (40 atoms, 16 k-points) to 2.7 min (100 atoms, 12 k-points) on 16 vCPUs (AMD EPYC), summing to 8.4 min.", "r²SCAN+U single point, 3 runs (20 atoms, spin-polarised): from 16 s (4×4×4 k-mesh) to 18 s (72 k-points) on 4 vCPUs (AMD EPYC), summing to 50 s.", "r²SCAN+U relaxation in a fixed cell, 6 runs (spin-polarised, cell with vacuum): from 29 s (40 atoms, 9 k-points, 6 steps) to 3.6 min (100 atoms, 6 k-points, 8 steps) on 16 vCPUs (AMD EPYC), summing to 9.9 min.", "r²SCAN+U single point with band energies, 3 runs (spin-polarised, cell with vacuum): from 82 s (60 atoms, 16 k-points, bands at 17 k-points) to 5.9 min (100 atoms, 12 k-points, bands at 18 k-points) on 16 vCPUs (AMD EPYC), summing to 10 min.", "r²SCAN+U single point with band energies (20 atoms, 32 k-points, bands at 1 k-point, spin-polarised): 14 s on 4 vCPUs (AMD EPYC).", "HSE06 single point with band energies (20 atoms, 32 k-points, bands at 1 k-point, spin-polarised): 23 s on 16 vCPUs (AMD EPYC).", "r²SCAN+U single point (40 atoms, 9 k-points, spin-polarised, cell with vacuum): 37 s on 4 vCPUs (AMD EPYC).", "r²SCAN+U single point (60 atoms, 6 k-points, spin-polarised, cell with vacuum): 37 s on 16 vCPUs (AMD EPYC).", "HSE06 single point, 3 runs (spin-polarised, cell with vacuum): from 2.2 min (40 atoms, 9 k-points) to 5.2 min (60 atoms, 6 k-points) on 16 vCPUs (AMD EPYC), summing to 10 min.", "Together these used 16 vCPU-hours.", "These runs were for 3 cuts of its faces together."]}}